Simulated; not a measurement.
{"formula": "Cs2TcI6", "space_group": "Fm-3m", "property": "magnetocrystalline anisotropy and orbital moments", "method": {"name": "r²SCAN with spin–orbit coupling, in the projected form, by second variation", "program": "dft", "known_error": "On insulators with first-row d³ or high-spin d⁵ ions in our tests, it missed the measured anisotropy by up to 0.35 meV per magnetic atom. On eight of those in the DFT code, second variation missed by up to 0.13 meV, which was half of that crystal's measured value, and gave the wrong sign for one with a tiny anisotropy. r²SCAN has no unique form for spins that can tilt. On 60 random magnets with small cells, in the DFT code but with older PAW data and coarser k-meshes, the spin–orbit part in its multicollinear form, which we trust less, differed from the projected form's by a median of 21%, and had the other sign for 6. In the projected form, second variation came within 10% of self-consistent runs for 56 of the 58 of those that had both."}, "notes": ["With 4d and 5d ions we have set three insulators against measurements, whose sizes are uncertain by a factor of two or three. For SrRu₂O₆ and NaOsO₃ r²SCAN gave the measured easy axis, but a smaller size, by up to about five times, or fifteen with canting left out. For (NH₄)₂ReF₆, with rubidium standing in for its ammonium, it gave about twice the size that a powder's susceptibility suggests, and the other sign.", "The anisotropy is for 0 K, and includes the dipolar energy. We haven't tested the orbital moments against measurements.", "The remaining notes are on the crystal's structure and ground state.", "Without a U, the gap in r²SCAN+rVV10 of a compound with moments on an open d shell can be several times too narrow.", "With spin–orbit coupling a gap in r²SCAN+rVV10 is usually too narrow, so it needn't be nearer the real one than the gap without.", "r²SCAN+rVV10 can choose the wrong magnetic order, or give one to a crystal that really has none."], "caution": "The crystal's structure or ground state is in some doubt; see the notes after the results.", "values": {"anisotropy_constant_MJ_per_m3": -0.084, "anisotropy_energy_meV_per_magnetic_atom": -0.19, "easy_plane_at_right_angles_to": "c", "direction_is_clear_of_the_known_error": false, "orbital_moments_μB": {"spins along c": {"Tc": 0.1}, "spins along a": {"Tc": 0.1}}}, "structure": {"cell": {"a": 11.39}, "sites": [["Cs", "8c", 0.25, 0.25, 0.25], ["Tc", "4a", 0, 0, 0], ["I", "24e", 0.241, 0, 0]], "relaxed_in": "r²SCAN+rVV10", "starting_structure": "a calculated one from the Materials Project"}, "ground_state": {"method": "r²SCAN+rVV10", "program": "dft", "energy_above_hull_meV_per_atom": 0, "magnetic_order": "antiferromagnetic"}, "notes_on_the_results": {"notes": ["In the calculated order, spins are opposed in 2/3 of the Tc–Tc pairs at 8.05 Å and in none at 11.39 Å. The real crystal's pattern can be another.", "Spin–orbit coupling is added to the collinear state by second variation. In r²SCAN the spin moments within atomic spheres are Tc ±2.37 μB. Without spin–orbit coupling, and on a rough k-mesh, the gap is about 1.1 eV.", "The spins come out lying in the plane at right angles to c. Along c they cost 0.195 meV per magnetic atom more, so K = −0.084 MJ/m³, to within about 0.003 from the k-points and their smearing. In our tests on insulators semilocal functionals have missed by as much as this K, so which direction is easiest is in some doubt. The order has less symmetry than the crystal, and this is for the domain whose spins are reversed by the shortest step along [011] and kept by that along [110].", "In meV per magnetic atom, the energy along a less that along c is made of −0.190 from spin–orbit coupling in second variation and −0.004 from the dipolar fields between the atoms (without a sample's shape). Half the change in each element's spin–orbit energy is Cs +0.008, Tc −0.024, I −0.183. That splits what two elements cause together equally between them, and would add up to the first part if second order were exact.", "Orbital moments are means over a site's atoms, projected on orthogonalised (Löwdin) atomic orbitals, in second variation, and positive where parallel to the atom's spin.", "The dipolar part is summed over the spin density of the run without spin–orbit coupling. It leaves out each atom's field on itself, taking an atom to be all the points that lie nearest to it.", "In its projected form, r²SCAN sees the spin density only along the direction that is being tested, so a tilt of the spins away from that direction has no exchange field.", "The finest k-mesh has 144 points, with a smearing of 0.05 eV. The directions are compared by their free energies at that smearing. The PAW data and the cutoff, of 528 eV, are the defaults of the DFT code.", "The remaining notes are on the crystal's structure and ground state.", "The ground state's band edges weren't searched for again with spin–orbit coupling, so its gap with that may be too wide."]}, "run_times": {"this_property": ["r²SCAN single point (18 atoms, 18 k-points, spin-polarised): 26 s on 8 vCPUs (Intel Xeon).", "NumPy and SciPy, dipolar sum over the spin density: 25 s on 8 vCPUs (Intel Xeon).", "r²SCAN single point with force-theorem magnetic anisotropy, continued from the converged state, 2 runs (18 atoms, 18 k-points, spin-polarised): 1.7 min and 4.6 min (144-point k-mesh for the non-self-consistent bands) on 8 vCPUs (Intel Xeon).", "Together these used 57 vCPU-minutes."]}}